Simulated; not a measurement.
{"formula": "Y5Ir2Sn", "space_group": "I4/mcm", "property": "Mössbauer parameters", "of": {"nucleus": "193Ir"}, "method": {"name": "r²SCAN", "program": "dft", "known_error": "These runs use the DFT code's usual PAW data, as the ground state did."}, "notes": ["The hyperfine field rests on the calculated magnetic order, leaves out its orbital and dipolar parts, which can be as large, and isn't given as a value. It has hardly been tested at this nucleus, and may be several times off.", "Spin–orbit coupling is left out, which can move the gradients at and beside Ir and Sn. In our tests it moved some heavy elements' by next to nothing, and Bi's in Bi₂Se₃ by over half.", "The gradients are those of the magnetic state, whose order, uneven filling of the orbitals or slight distortion can give a site a gradient or an asymmetry that the structure's symmetry forbids."], "caution": "The crystal's structure or ground state is in some doubt; see the notes after the results.", "values": {"sites": {"Ir": {"isomer_shift_mm_per_s": 2.37, "quadrupole_splitting_mm_per_s": -2.11, "Vzz_1e21_V_per_m2": -13.4, "asymmetry": 0.37, "Vzz_axis": "at right angles to c (towards a neighbouring Ir)", "contact_hyperfine_field_T": null}}}, "structure": {"cell": {"a": 7.731, "c": 13.682}, "sites": [["Y", "4c", 0, 0, 0], ["Y", "16l", 0.1596, 0.6596, 0.1337], ["Ir", "8h", 0.3609, 0.8609, 0], ["Sn", "4a", 0, 0, 0.25]], "relaxed_in": "r²SCAN", "starting_structure": "a calculated one from the Alexandria database"}, "ground_state": {"method": "r²SCAN", "program": "dft", "energy_above_hull_meV_per_atom": 27, "magnetic_order": "ferromagnetic", "kind_of_order_is_decided_in_this_method": false}, "notes_on_the_results": {"notes": ["The parameters are for atoms at rest. Velocities are for the γ ray of 73 keV. The splitting has the sign of eQVzz, for the ground level's tabulated quadrupole moment Q of +751 mb (Stone, IAEA, INDC(NDS)-0833, 2021).", "At Ir the calculation gives a contact hyperfine field of +6.2 T, counted as positive along the crystal's net spin moment.", "The isomer shift is against Ir metal, from the density at the nucleus by a straight line that is fitted to the measured shifts of 7 sites. So few sites make the known error itself unsure, and five of them are complex ions, which we calculated in salts of our own choice.", "The remaining notes are on the crystal's structure and ground state.", "The magnetic order is undecided, since the lowest states are too close to rank with confidence. DFT often gives a metal weak moments that the real one lacks, so this one's may not be real."]}, "run_times": {"this_property": ["r²SCAN single point with electric field gradients (16 atoms, 600 k-points, spin-polarised): 5.4 min on 16 vCPUs (Intel Xeon).", "r²SCAN single point with electric field gradients on a coarser k-mesh as a check (16 atoms, 245 k-points, spin-polarised): 4.7 min on 4 vCPUs (Intel Xeon).", "Together these used 1.7 vCPU-hours."]}}